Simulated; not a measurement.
{"formula": "Sc2AgAu2Zn3", "space_group": "P-4m2", "property": "relaxed structure and formation energy", "method": {"name": "r²SCAN", "program": "our DFT code", "known_error": "On alloys and other crystals with few anions or none in our tests, it missed measured formation enthalpies by 0.05 eV per atom and volumes by 1.5% on average. Its competing phases and elements may have used any of our builds. Put on one zero, their energies agreed within 0.13 meV per atom in nine of ten, but about one magnetic run in fifty ended in another state."}, "notes": ["A learned potential took the relaxation's first steps, and DFT finished it. No distortion of lower symmetry was looked for, except any that an order of spins or orbitals brings, so the crystal may be unstable against one.", "The values with spin–orbit coupling rest on a further run, with no atom moved. All the others leave it out. In our tests on six compounds, our DFT code and VASP differed by 0.01 eV per atom on average in the coupling's effect on the formation energy.", "The hull is built from a list of measured and predicted phases of these elements, in the same method. Most of those were relaxed by a learned potential and then loosely by DFT, which in a few left the potential's cell as it was.", "In our tests the cohesive energies of 22 transition metals missed by 0.4 eV per atom on average, and a compound carries its elements' errors in proportion.", "The states at the Fermi level are averaged over about 0.1 eV.", "A label such as Au1 counts that element's sites, in the structure's order.", "The formation energy is relative to hcp Sc (ferromagnetic in r²SCAN, unlike the real metal; the moments lower that metal by about 40 meV per Sc atom), fcc Ag, fcc Au and hcp Zn.", "Our list of phases has no other structure of this formula, so none was compared."], "values": {"formation_energy_eV_per_atom": -0.47, "energy_above_hull_meV_per_atom": 45, "cohesive_energy_eV_per_atom": 3.24, "band_gap_eV": 0.0, "states_at_fermi_level_per_eV_per_atom": 0.51, "unenhanced_sommerfeld_coefficient_mJ_per_K2_per_mol_of_atoms": 1.2, "density_g_per_cm3": 9.65, "volume_Å3_per_atom": 16.94, "magnetic_order": "none", "formation_energy_with_spin_orbit_eV_per_atom": -0.486, "band_gap_with_spin_orbit_eV": 0.0, "states_at_fermi_level_with_spin_orbit_per_eV_per_atom": 0.48, "dimensions_of_bonding": 3, "is_polar": false, "nearest_neighbours_Å": {"Au–Zn": 2.78, "Zn–Zn": 2.78, "Sc–Au": 2.79, "Sc–Ag": 2.82}, "neighbours": {"Sc": "4 Au (2 at 2.79 and 2 at 2.82 Å), 8 Zn (2 at 2.79 and 6 at 3.18 to 3.31 Å) and 2 Ag at 2.82 Å", "Ag": "4 Sc at 2.82 Å, 4 Zn at 2.83 Å and 6 Au (4 at 3.23 and 2 at 3.25 Å)", "Au1": "4 Sc at 2.82 Å, 6 Zn (4 at 2.83 and 2 at 3.25 Å) and 4 Ag at 3.23 Å", "Au2": "8 Zn (4 at 2.78 and 4 at 3.23 Å), 4 Sc at 2.79 Å and 2 Ag at 3.25 Å", "Zn1": "4 Zn at 2.78 Å, 4 Sc at 2.79 Å and 6 Au (4 at 3.23 and 2 at 3.25 Å)", "Zn2": "4 Au (2 at 2.78 and 2 at 2.83 Å), 2 Zn at 2.78 Å, 2 Ag at 2.83 Å and 6 Sc (1 at 3.18, 4 at 3.23 and 1 at 3.31 Å)"}, "lowest_mixture_of_other_formulas": [{"formula": "ScAuZn", "space_group": "P-62m", "share_of_atoms": 0.685, "formation_energy_eV_per_atom": -0.669, "structure_is_from": "OQMD"}, {"formula": "Ag2Zn", "space_group": "P-62m", "share_of_atoms": 0.179, "formation_energy_eV_per_atom": -0.038, "structure_is_from": "Alexandria"}, {"formula": "Sc2AgZn16", "space_group": "R3m", "share_of_atoms": 0.103, "formation_energy_eV_per_atom": -0.206, "structure_is_from": "Alexandria"}, {"formula": "ScAu2", "space_group": "I4/mmm", "share_of_atoms": 0.033, "formation_energy_eV_per_atom": -0.874, "structure_is_from": "the Materials Project"}], "energy_above_that_mixture_meV_per_atom": 45}, "structure": {"cell": {"a": 4.569, "c": 6.493}, "sites": [["Sc", "2g", 0, 0.5, 0.2534], ["Ag", "1a", 0, 0, 0], ["Au", "1b", 0.5, 0.5, 0], ["Au", "1d", 0, 0, 0.5], ["Zn", "1c", 0.5, 0.5, 0.5], ["Zn", "2g", 0, 0.5, 0.7438]], "relaxed_in": "r²SCAN", "before_relaxation": {"source": "a calculated one from the Open Quantum Materials Database", "space_group": "P-4m2", "cell": {"a": 4.622, "c": 6.528}, "sites": [["Sc", "2g", 0, 0.5, 0.2542], ["Ag", "1a", 0, 0, 0], ["Au", "1b", 0.5, 0.5, 0], ["Au", "1d", 0, 0, 0.5], ["Zn", "1c", 0.5, 0.5, 0.5], ["Zn", "2g", 0, 0.5, 0.7482]]}}, "notes_on_the_results": {"notes": ["No lower state came from starting with parallel or opposed spins."]}, "run_times": {"relaxation_and_ground_state": ["The learned potential PET-MAD, first guess at the structure, which DFT may not use (8 atoms): 9 s on 4 vCPUs (AMD EPYC).", "Our DFT code, r²SCAN single point, 9 runs: from 11 s (8 atoms, 64 k-points, spin-polarised) to 38 s (16 atoms, 128 k-points, spin-polarised, light settings) on 4 vCPUs (AMD EPYC), summing to 3.4 min.", "Our DFT code, r²SCAN single point, 2 runs (16 atoms, 128 k-points, spin-polarised, light settings): 15 to 16 s each on 16 vCPUs (AMD EPYC).", "Our DFT code, r²SCAN relaxation (8 atoms, 256 k-points, 5 steps): 21 s on 4 vCPUs (AMD EPYC).", "Our DFT code, r²SCAN single point with band energies (8 atoms, 360 k-points, bands at 157 k-points): 32 s on 4 vCPUs (AMD EPYC).", "Our DFT code, r²SCAN single point with density of states (8 atoms, 245 k-points, 1,960-point k-mesh for the density of states): 24 s on 4 vCPUs (AMD EPYC).", "Our DFT code, r²SCAN+SOC single point with density of states (8 atoms, 245 k-points, 1,960-point k-mesh for the density of states): 32 s on 16 vCPUs (AMD EPYC).", "Together these used 36 vCPU-minutes."]}}